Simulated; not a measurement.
{"formula": "KSbF4", "space_group": "Pmmn", "property": "elastic stiffness", "method": {"name": "r²SCAN, from the stresses under strains of about 1% with the atoms relaxed, at 0 K", "program": "dft", "known_error": "In our tests of r²SCAN on semiconductors and insulators without moments, the bulk modulus was typically 6% from the measured one (167 crystals), and the shear modulus 4%, mostly too high (57)."}, "notes": ["The constants are the independent ones, in Voigt's notation, with x along a and y in the plane of a and b.", "The first three moduli are a polycrystal's, as Hill's means of Reuss's and Voigt's bounds, and they give the sound speeds and the Debye temperature. The hydrostatic bulk modulus is a single crystal's, in the limit of zero pressure. The minimum conductivity is Cahill's estimate of what vibrations alone would carry in the same solid fully disordered, at high temperature, and isn't the crystal's.", "An elastically stable crystal can still have unstable vibrations.", "The values leave out spin–orbit coupling.", "The remaining notes are on the crystal's structure and ground state.", "The gap of a halide in r²SCAN is typically 25 to 35% too narrow, by our tests."], "structure": {"origin_choice": 2, "cell": {"a": 11.538, "b": 16.164, "c": 4.542}, "sites": [["K", "4c", 0, 0, 0], ["K", "4e", 0.25, 0.1332, 0.3908], ["Sb", "4e", 0.25, 0.5958, 0.5718], ["Sb", "4f", 0.4998, 0.25, 0.9452], ["F", "4e", 0.25, 0.5398, 0.9524], ["F", "4f", 0.0787, 0.25, 0.3297], ["F", "8g", 0.0959, 0.651, 0.8104], ["F", "8g", 0.117, 0.1587, 0.8793], ["F", "8g", 0.1319, 0.5082, 0.482]], "relaxed_in": "r²SCAN", "starting_structure": "a measured one from the Crystallography Open Database"}, "values": {"bulk_modulus_GPa": 20.5, "shear_modulus_GPa": 12.7, "young_modulus_GPa": 31.5, "poisson_ratio": 0.24, "elastically_stable": true, "elastic_constants_GPa": {"C11": 42.2, "C12": 16.4, "C13": 15.4, "C22": 34.8, "C23": 6.4, "C33": 35.5, "C44": 6.3, "C55": 20.2, "C66": 17.9}, "density_g_per_cm3": 3.71, "hydrostatic_bulk_modulus_GPa": 20.0, "bulk_modulus_bounds_GPa": [20.0, 21.0], "shear_modulus_bounds_GPa": [11.5, 13.8], "universal_anisotropy_index": 1.1, "bulk_over_shear_modulus": 1.62, "young_moduli_along_x_y_z_GPa": [30.0, 28.4, 29.9], "linear_compressibilities_along_x_y_z_per_TPa": [7.81, 21.2, 21.0], "longitudinal_sound_speed_km_per_s": 3.17, "transverse_sound_speed_km_per_s": 1.85, "mean_sound_speed_km_per_s": 2.05, "debye_temperature_K": 234, "minimum_lattice_thermal_conductivity_W_per_m_K": 0.56}, "ground_state": {"method": "r²SCAN", "program": "dft", "energy_above_hull_meV_per_atom": 0, "magnetic_order": "none"}, "run_times": {"this_property": ["r²SCAN relaxation in a fixed cell for the elastic constants, 7 runs (48 atoms, 24 k-points): from 52 s (5 steps) to 90 s (6 steps) on 16 vCPUs (Intel Xeon), summing to 8.1 min."]}}